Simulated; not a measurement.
{"formula": "Ti6PtZn5", "space_group": "Cmmm", "property": "relaxed structure and formation energy", "method": {"name": "r²SCAN", "program": "dft", "known_error": "On alloys and other crystals with few anions or none in our tests, it missed measured formation enthalpies by 0.05 eV per atom and volumes by 1.5% on average. Its competing phases and elements may have used any of our builds. Put on one zero, their energies agreed within 0.13 meV per atom in nine of ten, but about one magnetic run in fifty ended in another state."}, "notes": ["A learned potential took the relaxation's first steps, and DFT finished it. No distortion of lower symmetry was looked for, except any that an order of spins or orbitals brings, so the crystal may be unstable against one.", "The values with spin–orbit coupling rest on a further run, with no atom moved and the spins started along c. All the others leave it out.", "The hull is built from a list of measured and predicted phases of these elements, in the same method. Most of those were relaxed by a learned potential and then loosely by DFT, which in a few left the potential's cell as it was.", "In our tests the cohesive energies of 22 transition metals missed by 0.4 eV per atom on average, and a compound carries its elements' errors in proportion.", "The states at the Fermi level are averaged over about 0.1 eV.", "A label such as Ti1 counts that element's sites, in the structure's order.", "The formation energy is relative to ω-Ti (lower in r²SCAN than its usual form), fcc Pt and hcp Zn.", "Our list of phases has no other structure of this formula, so none was compared.", "r²SCAN can give a metal moments that are too large, or that the real one lacks, and can choose the wrong order."], "structure": {"cell": {"a": 3.963, "b": 12.016, "c": 7.753}, "sites": [["Ti", "4k", 0, 0, 0.2462], ["Ti", "8n", 0, 0.3331, 0.2498], ["Pt", "2b", 0.5, 0, 0], ["Zn", "2c", 0.5, 0, 0.5], ["Zn", "4i", 0, 0.1639, 0], ["Zn", "4j", 0, 0.1656, 0.5]], "relaxed_in": "r²SCAN", "before_relaxation": {"source": "a calculated one from the Alexandria database", "space_group": "Cmmm", "cell": {"a": 3.995, "b": 12.08, "c": 7.745}, "sites": [["Ti", "4k", 0, 0, 0.2472], ["Ti", "8n", 0, 0.3335, 0.2494], ["Pt", "2b", 0.5, 0, 0], ["Zn", "2c", 0.5, 0, 0.5], ["Zn", "4i", 0, 0.1651, 0], ["Zn", "4j", 0, 0.166, 0.5]]}}, "values": {"formation_energy_eV_per_atom": -0.385, "energy_above_hull_meV_per_atom": 35, "cohesive_energy_eV_per_atom": 3.81, "band_gap_eV": 0.0, "states_at_fermi_level_per_eV_per_atom": 0.55, "unenhanced_sommerfeld_coefficient_mJ_per_K2_per_mol_of_atoms": 1.3, "density_g_per_cm3": 7.28, "volume_Å3_per_atom": 15.38, "magnetic_order": "antiferromagnetic", "kind_of_order_is_decided_in_this_method": true, "net_moment_μB_per_formula_unit": 0.0, "formation_energy_with_spin_orbit_eV_per_atom": -0.386, "band_gap_with_spin_orbit_eV": 0.0, "states_at_fermi_level_with_spin_orbit_per_eV_per_atom": 0.56, "dimensions_of_bonding": 3, "is_polar": false, "nearest_neighbours_Å": {"Ti–Zn": 2.74, "Ti–Pt": 2.75}, "neighbours": {"Ti1": "6 Zn (2 at 2.74, 2 at 2.79 and 2 at 2.80 Å), 2 Pt at 2.75 Å and 4 Ti at 2.82 Å [cuboctahedron]", "Ti2": "7 Zn at 2.77 to 2.81 Å, 1 Pt at 2.79 Å and 4 Ti (2 at 2.81 and 2 at 2.82 Å) [cuboctahedron]", "Pt": "8 Ti (4 at 2.75 and 4 at 2.79 Å) and 4 Zn at 2.79 Å [cuboctahedron]", "Zn1": "8 Ti at 2.79 Å and 4 Zn at 2.81 Å [cuboctahedron]", "Zn2": "8 Ti (2 at 2.74, 4 at 2.77 and 2 at 2.81 Å), 2 Pt at 2.79 Å and 2 Zn at 2.86 Å [cuboctahedron]", "Zn3": "8 Ti (4 at 2.77 and 4 at 2.80 Å) and 4 Zn (2 at 2.81 and 2 at 2.84 Å) [cuboctahedron]"}, "shortest_distances_of_other_pairs_Å": {"Pt–Pt": 3.96}, "lowest_mixture_of_other_formulas": [{"formula": "TiZn2", "space_group": "P6_3/mmc", "share_of_atoms": 0.5, "formation_energy_eV_per_atom": -0.29, "structure_is_from": "the Materials Project"}, {"formula": "Ti3Pt", "space_group": "Pm-3n", "share_of_atoms": 0.333, "formation_energy_eV_per_atom": -0.694, "structure_is_from": "the Materials Project"}, {"formula": "TiZn", "space_group": "P4/mmm", "share_of_atoms": 0.167, "formation_energy_eV_per_atom": -0.263, "structure_is_by_analogy": true}], "energy_above_that_mixture_meV_per_atom": 35}, "run_times": {"relaxation_and_ground_state": ["The learned potential PET-MAD, first guess at the structure, which DFT may not use (12 atoms): 15 s on 4 vCPUs (AMD EPYC).", "r²SCAN single point, 10 runs (12 atoms): from 12 s (162 k-points, light settings) to 47 s (162 k-points, spin-polarised, light settings) on 4 vCPUs (AMD EPYC), summing to 4.3 min.", "r²SCAN single point, 30 runs (spin-polarised): from 7 s (12 atoms, 240 k-points, light settings) to 95 s (24 atoms, 120 k-points, light settings) on 16 vCPUs (AMD EPYC), summing to 15 min.", "r²SCAN relaxation, 2 runs (12 atoms, spin-polarised): 18 s (240 k-points, 6 steps) and 59 s (540 k-points, 4 steps) on 16 vCPUs (AMD EPYC).", "r²SCAN single point with band energies (12 atoms, 540 k-points, bands at 204 k-points, spin-polarised): 56 s on 16 vCPUs (AMD EPYC).", "r²SCAN single point with density of states (12 atoms, 96 k-points, 768-point k-mesh for the density of states, spin-polarised): 24 s on 16 vCPUs (AMD EPYC).", "r²SCAN+SOC single point with density of states (12 atoms, 96 k-points, 768-point k-mesh for the density of states): 57 s on 16 vCPUs (AMD EPYC).", "Together these used 5.2 vCPU-hours."]}}